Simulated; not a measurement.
{"formula": "NiCoSe4", "space_group": "C2/m", "property": "relaxed structure and formation energy", "method": {"name": "r²SCAN+rVV10", "program": "dft", "known_error": "On layered crystals in our tests, it missed measured formation enthalpies by 0.08 eV per atom and volumes by 1.9% on average. Its competing phases and elements may have used any of our builds. Put on one zero, their energies agreed within 0.13 meV per atom in nine of ten, but about one magnetic run in fifty ended in another state."}, "notes": ["A learned potential took the relaxation's first steps, and DFT finished it. No distortion of lower symmetry was looked for, except any that an order of spins or orbitals brings, so the crystal may be unstable against one.", "The hull is built from a list of measured and predicted phases of these elements, in the same method. Most of those were relaxed by a learned potential and then loosely by DFT, which in a few left the potential's cell as it was.", "In our tests the cohesive energies of 22 transition metals missed by 0.4 eV per atom on average, and a compound carries its elements' errors in proportion.", "The states at the Fermi level are averaged over about 0.1 eV.", "A label such as Se1 counts that element's sites, in the structure's order.", "The formation energy is relative to ferromagnetic fcc Ni, ferromagnetic fcc Co (lower in r²SCAN+rVV10 than its usual form) and trigonal Se."], "structure": {"cell": {"a": 11.712, "b": 3.52, "c": 6.1, "beta": 121.41}, "sites": [["Ni", "2a", 0, 0, 0], ["Co", "2d", 0, 0.5, 0.5], ["Se", "4i", 0.1214, 0, 0.4581], ["Se", "4i", 0.3791, 0, 0.0492]], "relaxed_in": "r²SCAN+rVV10", "before_relaxation": {"source": "a calculated one from the Alexandria database", "space_group": "C2/m", "cell": {"a": 11.786, "b": 3.552, "c": 6.208, "beta": 121.25}, "sites": [["Ni", "2a", 0, 0, 0], ["Co", "2d", 0, 0.5, 0.5], ["Se", "4i", 0.12, 0, 0.4534], ["Se", "4i", 0.38, 0, 0.0555]]}}, "values": {"formation_energy_eV_per_atom": -0.341, "energy_above_hull_meV_per_atom": 14, "cohesive_energy_eV_per_atom": 3.79, "band_gap_eV": 0.0, "states_at_fermi_level_per_eV_per_atom": 0.34, "unenhanced_sommerfeld_coefficient_mJ_per_K2_per_mol_of_atoms": 0.81, "density_g_per_cm3": 6.71, "volume_Å3_per_atom": 17.88, "magnetic_order": "none", "dimensions_of_bonding": 2, "is_polar": false, "nearest_neighbours_Å": {"Co–Se": 2.35, "Ni–Se": 2.37}, "neighbours": {"Ni": "6 Se (4 at 2.37 and 2 at 2.38 Å) [NiSe₆ octahedron, angles 83 to 97°]", "Co": "6 Se (2 at 2.35 and 4 at 2.36 Å) [CoSe₆ octahedron, angles 84 to 96°]", "Se1": "2 Co at 2.36 Å and 1 Ni at 2.38 Å", "Se2": "1 Co at 2.35 Å and 2 Ni at 2.37 Å"}, "shortest_distances_of_other_pairs_Å": {"Ni–Ni": 3.52, "Co–Co": 3.52, "Ni–Co": 3.52}, "lowest_mixture_of_other_formulas": [{"formula": "CoSe2", "space_group": "Pnnm", "share_of_atoms": 0.5, "formation_energy_eV_per_atom": -0.363, "structure_is_from": "the Materials Project"}, {"formula": "NiSe2", "space_group": "Pa-3", "share_of_atoms": 0.5, "formation_energy_eV_per_atom": -0.346, "structure_is_from": "the Materials Project"}], "energy_above_that_mixture_meV_per_atom": 14}, "notes_on_the_results": {"notes": ["Through its 6 Se, Ni shares edges with 2 Ni and 4 Co. Through its 6 Se, Co shares edges with 4 Ni and 2 Co.", "The strongest bonds, judged by their lengths, form layers, and the shortest contact between those is Se–Se at 3.27 Å.", "Another structure of this formula, one from the Materials Project in space group P2_1/c, lies 5 meV per atom below the crystal, which counts as a tie, and its volume is about 3% smaller.", "No lower state came from starting with parallel or opposed spins."]}, "run_times": {"relaxation_and_ground_state": ["The learned potential PET-OMat, first guess at the structure, which DFT may not use (6 atoms): 10 s on 4 vCPUs (AMD EPYC).", "r²SCAN+rVV10 single point, 4 runs (6 atoms): from 9 s (576 k-points, light settings) to 14 s (96 k-points, spin-polarised) on 4 vCPUs (AMD EPYC), summing to 47 s.", "r²SCAN+rVV10 single point, 21 runs (spin-polarised, light settings): from 8 s (6 atoms, 480 k-points) to 29 s (12 atoms, 240 k-points) on 16 vCPUs (AMD EPYC), summing to 5.5 min.", "r²SCAN+rVV10 relaxation, 2 runs (6 atoms): 12 s (384 k-points, 7 steps) and 24 s (960 k-points, 6 steps) on 16 vCPUs (AMD EPYC).", "r²SCAN+rVV10 single point with band energies (6 atoms, 480 k-points, bands at 516 k-points): 14 s on 16 vCPUs (AMD EPYC).", "Together these used 1.7 vCPU-hours."]}}